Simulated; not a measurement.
{"formula": "Co3V2O8", "space_group": "Cmc2_1", "property": "orbital make-up of the electronic states", "method": {"name": "r²SCAN+U (U = 2.3 eV on Co and 1 eV on V), with Löwdin's projections of the states", "program": "our DFT code", "known_error": "In our tests on eleven compounds of Cr to Ni, VASP's U, which acts on other orbitals than our DFT code's, gave the d states 1 to 9 points more of the valence edge, in one made the lowest empty state another band's, and moved the d states' centre up by up to 0.4 eV and the anion's p down by up to 0.6 in the five where those were compared, while another choice of orbitals often changes a share by 10 to 60% of itself."}, "notes": ["Our DFT code projects the states on free atoms' orbitals, made orthogonal by Löwdin's method, and our own script averages over energy, so counts and shares are approximate.", "A shell's centre is the mean energy of the middle 80% of its filled states, over all its element's atoms, and its marks are the means around their 10% and 90% points. Its count includes its share of the bonds, so a formally empty shell has one too.", "What a shell has below the lowest energy that is counted, as in the 2s bands of N, O and F, is left out, so its count can be short.", "Energies are from the valence-band top, and states are counted down to −12 eV. A shell may have gaps between its marks, so its centre is a mean and needn't be a level. Weight in a distant band can pull a mark far out, and the centre too.", "The U lowers the filled states of the shell that it acts on and raises the empty ones, so these figures depend on its size.", "The shares of the highest filled and the lowest empty state are means over any states that are degenerate with them. Those within 0.3 eV can differ, since a flatter band nearby can outweigh that state.", "The rest of the states lies in shells that aren't named, such as most elements' outer s, or in no orbital, as between the atoms. Most metals' empty p shells aren't projected on, so their neighbours' counts and shares take in part of that weight.", "The remaining notes are on the crystal's structure and ground state.", "The crystal's structure is within 0.1 Å of space group Cmce.", "In our tests on oxides, the gap in r²SCAN with a U missed measured ones by 0.5 eV on average, and was about as often too wide as too narrow.", "r²SCAN+U can choose the wrong magnetic order, or give one to a crystal that really has none.", "With a U, an order of the d orbitals can distort a crystal far more than it really does."], "caution": "The crystal's structure or ground state is in some doubt; see the notes after the results.", "structure": {"cell": {"a": 6.023, "b": 11.518, "c": 8.294}, "sites": [["Co", "4a", 0, 0.2482, 0], ["Co", "8b", 0.2496, 0.3834, 0.2484], ["V", "4a", 0, 0.1273, 0.3815], ["V", "4a", 0, 0.3725, 0.6189], ["O", "4a", 0, 0.0003, 0.7745], ["O", "4a", 0, 0.2484, 0.247], ["O", "4a", 0, 0.2502, 0.7521], ["O", "4a", 0, 0.4983, 0.7294], ["O", "8b", 0.23, 0.3687, 0.4995], ["O", "8b", 0.2305, 0.1333, 0.5004]], "relaxed_in": "r²SCAN+U (U = 2.3 eV on Co and 1 eV on V)", "starting_structure": "a measured one from the Crystallography Open Database"}, "values": {"filled_shells": {"Co 3d": {"electrons_per_atom": 7.1, "centre_eV": -2.72, "lower_mark_eV": -5.5, "upper_mark_eV": -0.4}, "V 3d": {"electrons_per_atom": 2.9, "centre_eV": -4.0, "lower_mark_eV": -5.7, "upper_mark_eV": -1.5}, "O 2p": {"electrons_per_atom": 4.9, "centre_eV": -3.39, "lower_mark_eV": -5.5, "upper_mark_eV": -1.1}}, "shares_within_0.3_eV_of_the_valence_band_top_percent": {"Co 3d": 63, "O 2p": 34, "V 3d": 2, "the rest": 1}, "shares_within_0.3_eV_of_the_conduction_band_bottom_percent": {"V 3d": 61, "Co 3d": 19, "O 2p": 15, "the rest": 5}, "shares_of_the_highest_filled_state_percent": {"O 2p": 70, "Co 3d": 27, "V 3d": 2, "the rest": 1}, "shares_of_the_lowest_empty_state_percent": {"V 3d": 52, "Co 3d": 35, "O 2p": 11, "the rest": 2}, "other_spins_edge_below_the_valence_band_top_eV": 0.08, "other_spins_edge_above_the_conduction_band_bottom_eV": 0.07, "top_and_bottom_have_opposite_spins": true}, "ground_state": {"method": "r²SCAN+U", "program": "our DFT code", "energy_above_hull_meV_per_atom": 0, "magnetic_order": "ferromagnetic"}, "notes_on_the_results": {"notes": ["The remaining notes are on the crystal's structure and ground state.", "The crystal's relaxation began in space group Cmce with 26 atoms in the primitive cell, and didn't keep that symmetry.", "The electrons with a U may settle in several states, and this is the lowest that a search found in this cell."]}, "run_times": {"this_property": ["Our DFT code, r²SCAN+U single point with density of states (26 atoms, 75 k-points, 847-point k-mesh for the density of states, spin-polarised): 6.3 min on 16 vCPUs (AMD EPYC)."]}}